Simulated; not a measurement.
{"formula": "Sr3Cu4Al4", "space_group": "I-43m", "property": "plasma frequency and Fermi velocity", "method": {"name": "r²SCAN", "program": "The DFT code and BoltzTraP2 26.3.1", "known_error": "In our tests on 28 metals, its plasma frequencies missed the measured ones by 13% in the median and were mostly too high, most of all in the magnets Fe and FeSn, at 1.7 and 2.6 times the measured."}, "notes": ["BoltzTraP2 interpolated the bands from 220 irreducible k-points. The sums over the Fermi surface are at 300 K, without spin–orbit coupling. The plasma frequency is Drude's, unscreened. All electrons are taken to have one mean free path λ, which isn't calculated. Correlations that make electrons heavier are left out."], "structure": {"cell": {"a": 7.807}, "sites": [["Sr", "6b", 0, 0.5, 0.5], ["Cu", "8c", 0.1875, 0.1875, 0.1875], ["Al", "8c", 0.3701, 0.3701, 0.3701]], "relaxed_in": "r²SCAN", "starting_structure": "a calculated one from the Alexandria database"}, "values": {"plasma_frequency_eV": 2.67, "rms_fermi_velocity_1e5_m_per_s": 2.33, "resistivity_times_mean_free_path_1e-16_ohm_m2": 17.5}, "ground_state": {"method": "r²SCAN", "program": "dft", "energy_above_hull_meV_per_atom": 78, "magnetic_order": "none"}, "notes_on_the_results": {"notes": ["On their own k-mesh, these sums have 1.09 states per eV and atom at the Fermi level."]}, "run_times": {"this_property": ["r²SCAN single point with band energies, 2 runs (11 atoms, 6×6×6 k-mesh): 12 s (bands at 20 k-points) and 25 s (bands at 47 k-points) on 4 vCPUs (AMD EPYC).", "r²SCAN single point with band energies, 5 runs (11 atoms, 6×6×6 k-mesh): from 12 s (bands at 104 k-points) to 32 s (bands at 320 k-points) on 16 vCPUs, summing to 1.9 min.", "BoltzTraP2, band interpolation and Boltzmann transport, 4 runs (11 atoms, 5 bands): from 5 s (104 irreducible k-points) to 7 s (47 irreducible k-points) on 4 vCPUs, summing to 23 s.", "Together these used 34 vCPU-minutes."]}}